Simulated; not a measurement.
{"formula": "ZnS2", "space_group": "Pa-3", "property": "pair of antisites", "of": {"defect": "S and Zn on each other's sites", "charge": 0}, "method": {"name": "r²SCAN supercell, relaxed in a fixed cell", "program": "dft", "known_error": "It wasn't checked against measurement; in our tests larger cells changed it by up to 0.52 eV, and may change it by more where the two atoms aren't neighbours or leave their sites."}, "notes": ["Two nearby atoms of unlike elements, from among S and Zn, were exchanged in a supercell of 72 atoms that repeats every 10.3 Å, and all atoms were relaxed in the fixed cell.", "Only the neutral defect was calculated, though in a crystal with a gap a charged one may cost less.", "The remaining notes are on the crystal's structure and ground state.", "The gap in r²SCAN is typically 20 to 30% too narrow, by our tests."], "caution": "Some of these results are doubtful; see the notes after them.", "structure": {"cell": {"a": 5.949}, "sites": [["Zn", "4a", 0, 0, 0], ["S", "8c", 0.3994, 0.3994, 0.3994]], "relaxed_in": "r²SCAN", "starting_structure": "a calculated one from the Materials Project"}, "values": {"energy_to_exchange_two_nearby_atoms_eV": 4.35}, "ground_state": {"method": "r²SCAN", "program": "dft", "energy_above_hull_meV_per_atom": 145, "magnetic_order": "none"}, "notes_on_the_results": {"notes": ["The pair is S–Zn (2.52 Å), whose exchange takes 4.35 eV.", "The mean distance to the atoms that were nearest to each site goes from 2.07 to 2.20 Å with Zn on S's site (1 S) and from 2.52 to 2.69 Å with S on Zn's site (1 Zn and 5 S, which end at 2.00 to 3.05 Å). Those atoms are each site's nearest before the swap, and needn't be so afterwards. The distances that shorten by 0.4 Å or more, to under 3.6 Å, are 1 S–S from 2.52 to 2.00 Å, 1 S–Zn from 3.47 to 2.86 Å, 1 Zn–Zn from 3.67 to 3.23 Å and 1 S–Zn from 3.67 to 3.26 Å. In all, 1 S and 1 Zn move by 0.6 Å.", "The crystal's gap in r²SCAN is 1.81 eV, and the swap leaves 2.0 empty states in it, about 0.9 eV above the valence band.", "A learned potential (PET-OMat) gave DFT its first guess, and found no other low minimum by pushing the atoms around this pair, leaving aside any in which it goes back. The relaxation kept any symmetry that the pair has, which may be all that stops its atoms from going back."]}, "run_times": {"this_property": ["The learned potential PET-OMat, relaxations of a supercell with an antisite pair (72 atoms, 1 defect position): 38 s on 16 vCPUs (Intel Xeon).", "r²SCAN relaxation in a fixed cell, 2 runs (72 atoms, 9 k-points): 54 s (5 steps) and 3.9 min (23 steps) on 16 vCPUs (Intel Xeon).", "r²SCAN single point, 3 runs (72 atoms): from 45 s to 93 s (both of those: 9 k-points, spin-polarised) on 16 vCPUs (Intel Xeon), summing to 3.6 min.", "r²SCAN single point, 2 runs (12 atoms): 12 s (54 k-points) and 27 s (96 k-points) on 4 vCPUs (Intel Xeon).", "Together these used 2.5 vCPU-hours.", "Its runs, timed or not, include those on the perfect crystal."]}}